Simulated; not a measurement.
{"formula": "Nb5Si3", "space_group": "I4/mcm", "property": "relaxed structure and ground state", "method": {"name": "optB88-vdW", "program": "VASP 6.6.1", "in_general": "The crystal is relaxed with density functional theory in VASP, a plane-wave PAW code, using optB88-vdW, a nonlocal van der Waals functional, with spin. DFT starts from a learned potential's guess (PET-MAD or PET-OMat) where that lies near the starting structure, and from the starting structure too where the guess goes far. A few collinear magnetic orders are tried wherever a moment survives, and the relaxation keeps the starting symmetry unless such an order lowers it. All this is at 0 K, for perfectly ordered crystals, without zero-point energy, spin–orbit coupling or a Hubbard U. VASP gives the energies, forces and stresses, and our own optimiser moves the atoms and the cell, with the stress corrected for the finite cutoff."}, "values": {"volume_Å3_per_atom": 16.29, "density_g_per_cm3": 6.99, "formation_energy_eV_per_atom": -0.595, "band_gap_eV": 0.0, "magnetic_order": "none"}, "structure": {"cell": {"a": 6.61, "c": 11.928}, "sites": [["Nb", "4c", 0, 0, 0], ["Nb", "16l", 0.1658, 0.6658, 0.1496], ["Si", "4a", 0, 0, 0.25], ["Si", "8h", 0.3704, 0.8704, 0]], "relaxed_in": "optB88-vdW", "starting_structure": "a measured one from the Crystallography Open Database", "before_relaxation": {"space_group": "I4/mcm", "cell": {"a": 6.57, "c": 11.884}, "sites": [["Nb", "4c", 0, 0, 0], ["Nb", "16l", 0.166, 0.666, 0.15], ["Si", "4a", 0, 0, 0.25], ["Si", "8h", 0.375, 0.875, 0]]}}, "measured": ["Measured at an unlisted temperature: a = 6.570 Å and c = 11.884 Å (Monatshefte für Chemie 86, 859, 1955; COD 1528784). The relaxed volume is 1.6% larger. In the measured cell, the relaxed fractional coordinates put every atom within 0.05 Å of its measured place. One Si atom's nearest Si in the measured crystal lies at 2.32 Å, and in the relaxed one those two lie 2.42 Å apart. Either the calculation or the measurement may be at fault, since published coordinates are often much less sure than the cell."], "notes_on_the_results": {"notes": ["Relaxed Nb₅Si₃: space group I4/mcm, 16 atoms in the primitive cell, 16.29 Å³ per atom, 6.99 g/cm³", "Neighbours: Nb1 has 6 Si (4 at 2.59 and 2 at 2.98 Å) and 8 Nb at 3.04 Å. Nb2 has 5 Si (1 at 2.62, 2 at 2.66 and 2 at 2.74 Å) and 11 Nb at 2.87 to 3.57 Å. Si1 has 10 Nb (8 at 2.74 and 2 at 2.98 Å). Si2 has 1 Si at 2.42 Å and 8 Nb (2 at 2.59, 2 at 2.62 and 4 at 2.66 Å).", "Formation energy: −0.595 eV per atom, from bcc Nb (space group Im-3m) and Si (space group Fd-3m).", "Magnetism: no moments. No lower state came from starting with parallel spins.", "Band gap (optB88-vdW): none, so it is a metal. The density of states at the Fermi level, averaged over about 0.1 eV, is 0.40 per eV per atom."]}, "run_times": {"this_calculation": ["VASP, optB88-vdW single point, 4 runs (16 atoms): from 62 s (5×5×5 k-mesh, light settings) to 3.8 min (16 k-points, spin-polarised, light settings) on 32 vCPUs, summing to 9.1 min.", "The learned potential PET-OMat, finite-difference Hessian to precondition DFT's relaxation, 2 runs (16 atoms): 11 to 13 s each on 4 vCPUs (AMD EPYC).", "VASP, optB88-vdW relaxation, 2 runs (16 atoms, 3 steps): 4.1 min (75 k-points) and 7.0 min (200 k-points) on 32 vCPUs.", "VASP, optB88-vdW single point with band energies (16 atoms, 200 k-points, bands at 61 k-points): 10 min on 32 vCPUs (Intel Xeon).", "Together these used 16 vCPU-hours."]}}